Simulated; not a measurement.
{"reaction": "SiH3(NMe2) → SiH(NMe2) + H2", "what": "Reductive elimination of H–H from (dimethylamino)silane, in the gas", "ligands": {"NMe2": "dimethylamido"}, "about": "Each species is calculated as one uncharged molecule in vacuum, in its lowest form found, whatever its form in a real solid, liquid or vapour. Molecules are chosen to fill series, and some have never been made.", "series": ["Reductive elimination of H–H from SiH3Z, in the gas"], "method": {"program": "The DFT code, in Gaussian basis sets, with all electrons and scalar relativity (X2C).", "structures": "Shapes, conformers and spins were searched with the learned potential OrbMol-v2. The lowest few of each spin were then relaxed in PBE0-D3(BJ), which also gave the harmonic vibrations. That used x2c-TZVPPall on C and H, and the energies' basis on other atoms.", "energies": "Single points on those structures, each with a search for lower electronic states, in x2c-TZVPPall (quadruple zeta from K on) with added diffuse functions, and with no counterpoise correction. Open shells are unrestricted, and so is a singlet where that lowers it. Each species has the spin that is lowest in ωB97M-V, which is the main method. ωB97M(2) is a double hybrid.", "CCSD(T)": "On restricted Hartree–Fock orbitals, in x2c-TZVPPall, plus MP2's change on going to x2c-QZVPPall with added diffuse functions. Hf to Hg instead have cc-pwCVTZ-PP and cc-pwCVQZ-PP, with core potentials. The valence is correlated, with any shells just under it, and the rest is frozen. It isn't extrapolated to a complete basis.", "thermal_terms": "An ideal gas at 1 bar, of rigid rotors with PBE0-D3(BJ)'s unscaled harmonic vibrations. The entropy of modes under about 100 cm⁻¹ is damped by Grimme's formula. Only one conformer counts, so entropies and free energies of floppy molecules are rough. All the methods share these terms, and the spin–orbit shift.", "charges_and_bond_orders": "Intrinsic charges and spin populations come from the DFT code's own form of intrinsic atomic orbitals, and bond orders are Wiberg–Mayer indices in similar orbitals.", "spin_orbit_coupling": "Only degenerate radicals' first-order lowering is counted, from their PBE0 orbitals, or for a free atom from the DFT code's built-in PBE atom."}, "check_against_measurements": "On 16 measured enthalpies of reductive elimination (of H2, CH4, SiH4 or a halogen, mostly from groups 13 and 14), ωB97M-V is off by a mean of 11 kJ/mol (3.7%), and passes the marks that were set beforehand. Its changes between like molecules are 14% off, and 16 of the 16 clear ones have the right sign. The other methods' mean errors are PBE0-D3(BJ) 2.6% on 17, r²SCAN-D4 5.1% on 17, ωB97M(2) 2.3%, CCSD(T) 2.1% on 17. Cases that the two ωB97M functionals were probably fitted to don't count for those.", "check_of_the_search": "Of 139 random reactions that were searched again, with 2.5 times the effort and other random starts, 0 of 263 species and 2 of 32 saddles came out over 4 kJ/mol lower. The largest fall in a barrier was 41 kJ/mol (13%). The reaction enthalpies moved by a mean of 0.1 kJ/mol (0.04%). That leaves out 1 whose repeat hadn't ended.", "products_less_reactants": {"enthalpy_at_298_K_kJ_per_mol": {"ωB97M-V": 145.5, "PBE0-D3(BJ)": 156.1, "r²SCAN-D4": 155.9, "ωB97M(2)": 147.0, "CCSD(T)": 145.1}, "agreement": "The 5 values agree on its sign. They span 11 kJ/mol, or 8% of ωB97M-V's.", "its_parts_kJ_per_mol": {"ωB97M-V electronic energy": 157.0, "spin–orbit shift": 0.0, "PBE0-D3(BJ) zero-point energy": -17.3, "heating to 298 K": 5.8}, "PBE0-D3(BJ)_entropy_at_298_K_J_per_mol_K": 110, "ωB97M-V_Gibbs_energy_at_1_bar_kJ_per_mol": {"298 K": 113, "500 K": 90, "700 K": 66}, "D3(BJ)_dispersion's_part_of_PBE0's_value_kJ_per_mol": 2.0}, "barrier": {"path": "One step, in the reactant's spin, in which a hydrogen moves from the centre to the ligand, which leaves. No other mechanism was searched, and one may be faster.", "search": "It's the lowest found in 16 tries with the learned potential OrbMol-v2, refined in PBE0-D3(BJ). Only the potential's own saddle, which lies close by, was followed downhill to both sides.", "check_against_measurements": "A check on 9 measured activation energies (of β-hydride elimination from alkyls of B, Al and Ga, and of the decay of SiH4, Si2H6 and GeH4) missed its marks, as only 5 gave a saddle in PBE0. With ωB97M-V added for such saddles, 9 of the same cases give one, and ωB97M-V is off by a mean of 10 kJ/mol (6.3%), and most on Si2H6, whose saddle lies under its products. Its changes between like molecules are 83% off, and too few are clear for a verdict.", "from_the_separate_reactants_to_the_saddle_without_tunnelling": {"enthalpy_at_298_K_kJ_per_mol": {"ωB97M-V": 253.9, "PBE0-D3(BJ)": 241.6, "r²SCAN-D4": 237.1, "ωB97M(2)": 262.9, "CCSD(T)": 256.2}, "agreement": "The 5 values agree on its sign. They span 26 kJ/mol, or 10% of ωB97M-V's.", "its_parts_kJ_per_mol": {"ωB97M-V electronic energy": 264.3, "spin–orbit shift": 0.0, "PBE0-D3(BJ) zero-point energy": -10.4, "heating to 298 K": -0.1}, "PBE0-D3(BJ)_entropy_at_298_K_J_per_mol_K": 5, "ωB97M-V_Gibbs_energy_at_1_bar_kJ_per_mol": {"298 K": 252, "500 K": 251, "700 K": 251}, "D3(BJ)_dispersion's_part_of_PBE0's_value_kJ_per_mol": 0.0}, "saddle_in_PBE0-D3(BJ)": {"imaginary_wavenumber_cm⁻¹": 1230, "breaking": [{"bond": "Si–H", "length_Å": 1.685, "order": 0.74}, {"bond": "Si–H", "length_Å": 1.523, "order": 0.69}], "forming": [{"bond": "H–H", "length_Å": 1.17, "order": 0.22}], "moving_hydrogen's_intrinsic_charge_e": -0.01, "centre's_intrinsic_charge_e": 0.39, "atoms_Å": "Si 0.000 0.000 0.000; H 1.067 -0.955 -0.520; H -0.197 1.072 -1.004; H 0.305 -0.882 -1.403; C -2.608 -0.918 -0.351; N -1.479 -0.688 0.517; C -1.580 -1.365 1.789; H -3.546 -0.680 0.165; H -2.664 -1.965 -0.681; H -2.541 -0.289 -1.238; H -0.723 -1.122 2.419; H -1.612 -2.457 1.674; H -2.491 -1.061 2.318"}}, "rates": {"method": "Transition-state theory for this one path, with no tunnelling or recrossing. It's capped where the step or its reverse would outrun the collisions of hard spheres 5 Å across. It's the forward rate alone, in the high-pressure limit, so a small molecule at a reactor's pressure can be far slower, and a surface far faster. The rates aren't checked against measurements, and an error of 10 kJ/mol changes one 8-fold at 300 °C. The methods share their entropies, whose error can be tenfold too, and isn't in the spread.", "200 °C": {"log10_of_the_rate_per_s": {"ωB97M-V": -14.8, "PBE0-D3(BJ)": -13.4, "r²SCAN-D4": -12.9, "ωB97M(2)": -15.8, "CCSD(T)": -15.0}, "spread_across_methods_in_powers_of_ten": 2.8, "in_ωB97M-V": {"set_by": "the saddle", "ΔH_kJ_per_mol": 254, "log10_of_the_prefactor_of_exp(−ΔH/RT)_per_s": 13.2}}, "300 °C": {"log10_of_the_rate_per_s": {"ωB97M-V": -9.8, "PBE0-D3(BJ)": -8.7, "r²SCAN-D4": -8.3, "ωB97M(2)": -10.6, "CCSD(T)": -10.0}, "spread_across_methods_in_powers_of_ten": 2.3, "in_ωB97M-V": {"set_by": "the saddle", "ΔH_kJ_per_mol": 253, "log10_of_the_prefactor_of_exp(−ΔH/RT)_per_s": 13.3}}, "400 °C": {"log10_of_the_rate_per_s": {"ωB97M-V": -6.3, "PBE0-D3(BJ)": -5.4, "r²SCAN-D4": -5.0, "ωB97M(2)": -7.0, "CCSD(T)": -6.5}, "spread_across_methods_in_powers_of_ten": 2.0, "in_ωB97M-V": {"set_by": "the saddle", "ΔH_kJ_per_mol": 253, "log10_of_the_prefactor_of_exp(−ΔH/RT)_per_s": 13.3}}}, "species": [{"species": "SiH3(NMe2)", "name": "(dimethylamino)silane", "formula": "C2H9NSi", "spin": "singlet", "starts_relaxed": {"by the learned potential": 16, "by DFT, until clearly higher": 1}, "in_PBE0-D3(BJ)": {"bonds_to_the_centre": [{"ligand": "H", "count": 2, "distances_Å": {"Si–H": 1.485}, "bond_order": 0.95, "relaxed_force_constant_N_per_m": 281, "ligand's_intrinsic_charge_e": -0.14}, {"ligand": "H", "count": 1, "distances_Å": {"Si–H": 1.497}, "bond_order": 0.89, "relaxed_force_constant_N_per_m": 265, "ligand's_intrinsic_charge_e": -0.17}, {"ligand": "NMe2", "count": 1, "distances_Å": {"Si–N": 1.717}, "bond_order": 0.89, "relaxed_force_constant_N_per_m": 412, "ligand's_intrinsic_charge_e": -0.34}], "angles_degrees": {"H–Si–H": [107, 111], "H–Si–N": [108, 115]}, "centre's_charge_e": {"intrinsic": 0.79, "Bader": 2.82}, "dipole_moment_D": 0.99, "highest_filled_level_eV": -6.41, "orbital_gap_eV": 6.18, "zero_point_energy_kJ_per_mol": 281.1, "entropy_at_298_K_J_per_mol_K": 327, "strongest_harmonic_infrared_bands_[cm⁻¹,km/mol]": [[968, 325], [2151, 180], [2220, 212], [2979, 172], [3036, 86]], "atoms_Å": "Si 0.000 0.000 0.000; H 1.005 0.355 1.035; H -0.252 1.139 -0.920; H 0.577 -1.113 -0.817; C -2.717 -0.408 0.069; N -1.474 -0.368 0.800; C -1.480 -1.180 1.992; H -3.546 -0.082 0.707; H -2.961 -1.416 -0.300; H -2.676 0.263 -0.791; H -0.539 -1.070 2.533; H -1.625 -2.249 1.778; H -2.289 -0.866 2.663"}}, {"species": "SiH(NMe2)", "name": "(dimethylamido)hydridosilicon", "formula": "C2H7NSi", "spin": "singlet", "spins_tried": ["singlet", "triplet"], "starts_relaxed": {"by the learned potential": 30, "by DFT, until clearly higher": 2}, "in_PBE0-D3(BJ)": {"bonds_to_the_centre": [{"ligand": "H", "count": 1, "distances_Å": {"Si–H": 1.532}, "bond_order": 0.95, "relaxed_force_constant_N_per_m": 225, "ligand's_intrinsic_charge_e": -0.15}, {"ligand": "NMe2", "count": 1, "distances_Å": {"Si–N": 1.711}, "bond_order": 1.24, "relaxed_force_constant_N_per_m": 444, "ligand's_intrinsic_charge_e": -0.19}], "angles_degrees": {"H–Si–N": [95]}, "centre's_charge_e": {"intrinsic": 0.34, "Bader": 1.4}, "dipole_moment_D": 2.24, "highest_filled_level_eV": -6.22, "orbital_gap_eV": 4.7, "zero_point_energy_kJ_per_mol": 237.5, "entropy_at_298_K_J_per_mol_K": 306, "strongest_harmonic_infrared_bands_[cm⁻¹,km/mol]": [[870, 57], [1038, 84], [1223, 57], [1985, 314], [3013, 130]], "atoms_Å": "Si 0.000 0.000 0.000; H 0.901 0.611 1.078; C 0.004 -1.709 2.273; N -0.423 -1.371 0.933; C -1.320 -2.367 0.381; H 0.524 -2.674 2.282; H -0.858 -1.794 2.945; H 0.675 -0.944 2.656; H -2.219 -2.468 0.999; H -1.622 -2.084 -0.627; H -0.834 -3.348 0.337"}}, {"species": "H2", "name": "hydrogen", "formula": "H2", "smiles": "[H][H]", "spin": "singlet"}], "run_times": ["search over shapes, conformers and spins, with the learned potential OrbMol-v2, 3 runs (2 to 13 atoms): 10 to 34 s each on 4 vCPUs (AMD EPYC).", "PBE0-D3(BJ) relaxations and vibrations, in the DFT code, 3 runs (2 to 13 atoms): 3 to 74 s each on 4 vCPUs (AMD EPYC).", "single points in four functionals, with PBE0's charges and bond orders, in the DFT code, 4 runs (2 to 13 atoms): 10 to 84 s each on 4 vCPUs (AMD EPYC).", "CCSD(T) in a triple-zeta basis, and MP2 in a quadruple-zeta one, in the DFT code, 2 runs (13 atoms): 14 to 25 s each on 16 vCPUs (AMD EPYC).", "CCSD(T) in a triple-zeta basis, and MP2 in a quadruple-zeta one, in the DFT code (11 atoms): 28 s on 8 vCPUs (AMD EPYC).", "CCSD(T) in a triple-zeta basis, and MP2 in a quadruple-zeta one, in the DFT code (2 atoms): 3 s on 4 vCPUs (AMD EPYC).", "search for the saddle point, with the learned potential OrbMol-v2 (13 atoms): 106 s on 4 vCPUs (AMD EPYC).", "PBE0-D3(BJ) saddle search and vibrations, in the DFT code (13 atoms): 70 s on 4 vCPUs (AMD EPYC)."]}